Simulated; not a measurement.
{"formula": "Ti2WAl", "space_group": "P4/mmm", "property": "Bader charges", "method": {"name": "r²SCAN, with Bader's analysis of the density", "program": "our DFT code", "known_error": "In our tests on over 100 crystals, our DFT code's and VASP's mean charges of an element differed by 0.01 e in the median, and by about 0.3 e at most, in perchlorates, where our DFT code's match a calculation with all the electrons."}, "notes": ["A Bader charge is not an oxidation state: in a salt it's usually smaller, and in an alloy it also counts how the atoms share the space.", "Our own script averages the atoms' charges, and gives any maximum of the density on a bond between two like atoms of a non-metal or metalloid to those atoms.", "Electrons between the atoms, as in an electride, count as an atom's unless the density has a maximum there.", "The values leave out spin–orbit coupling."], "structure": {"cell": {"a": 3.25, "c": 6.099}, "sites": [["Ti", "2g", 0, 0, 0.2369], ["W", "1c", 0.5, 0.5, 0], ["Al", "1d", 0.5, 0.5, 0.5]], "relaxed_in": "r²SCAN", "starting_structure": "a calculated one from the Open Quantum Materials Database"}, "values": {"mean_charges_e": {"Ti": 1.1, "W": -1.54, "Al": -0.66}, "mean_basin_volumes_Å3": {"Ti": 11.0, "W": 23.4, "Al": 19.1}}, "ground_state": {"method": "r²SCAN", "program": "our DFT code", "energy_above_hull_meV_per_atom": 0, "magnetic_order": "none"}, "run_times": {"this_property": ["Our DFT code, r²SCAN single point with Bader charges (4 atoms, 3,150 k-points): 14 s on 4 vCPUs (AMD EPYC)."]}}